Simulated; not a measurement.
{"series": "Fluorite oxides with 4 Ti on cation sites, in a cell of 32 formula units, as a (111) film at 0% strain", "what_changes": "the host", "about": "These values are gathered from the members' own records, and the series may have further members that aren't given here. A pair of members is compared in the methods that have both. The methods disagree on it if two put it in opposite orders, each by more than any stated margin, and it's otherwise too close to tell if one is within that margin. Signs are counted likewise. A percentage is null where the mean size is within the margin. Agreement between methods doesn't show that they're right.", "quantities": [{"quantity": "the monoclinic (P2₁/c) phase's energy over that of the polar phase in the film's named orientation, in meV per formula unit", "methods_and_checks": ["DFT, from structures that the learned potential PET-MAD proposed. Each semilocal functional has its own relaxations, and any other method is a single point on those of r²SCAN+rVV10. A film is a bulk cell, strained from its own composition's stress-free polar phase. This phase takes its lowest orientation on that plane in r²SCAN+rVV10, while the polar one that it's set against isn't turned. The other methods mostly keep that orientation, which needn't be their lowest. The nearest checks against measurements follow, for r²SCAN+rVV10. The tetragonal phase's energy over the monoclinic's at 0 K, against the heats of that change in hot HfO2 and ZrO2: 28% too high on 2 values (mark 30%); the change is 98% off. This missed our marks. Whether the dopants with which one lab found a high remanent polarisation (Y, La, Sr, Ba, Nd, Sm and Er) favour polar over monoclinic HfO2, at 6.25%, more than those with a low one (Al, Ga, In, Mg, Co and Ni): 42 of 42 pairs go the right way. This met our marks. The order within either group wasn't tested. Which way HfO2's phases move with more Y, Sr, Ba, Mg or Ce, against experiment: 5 of 6 go the right way. This met our marks. The wrong one is Mg's."], "members": [{"member": "Hf0.5Zr0.5O2", "note": "A cell that was begun as the Pbcn phase ended nearest to the monoclinic one, 10.6 meV per formula unit lower in r²SCAN+rVV10, and isn't counted. Its own record lists a doubt. The cell that is listed as the monoclinic phase is strongly distorted, and lies 28% of the way to the polar phase.", "r²SCAN": 3.3, "PBEsol": 15.4, "LDA": 39.9, "HSE06": -13.9}, {"member": "HfO2", "note": "A cell that was begun as the Pbcn phase ended nearest to the monoclinic one, 9.0 meV per formula unit lower in r²SCAN+rVV10, and isn't counted. Its own record lists a doubt. The cell that is listed as the monoclinic phase is strongly distorted, and lies 27% of the way to the polar phase.", "r²SCAN": -2.2, "PBEsol": 12.7, "LDA": 38.1, "HSE06": -19.3}, {"member": "ZrO2", "note": "Its own record lists a doubt. The cell that is listed as the monoclinic phase is strongly distorted, and lies 30% of the way to the polar phase.", "r²SCAN": 4.1, "PBEsol": 14.6, "LDA": 38.6, "HSE06": -10.9}]}, {"quantity": "the tetragonal (P4₂/nmc) phase's energy over that of the polar phase in the film's named orientation, in meV per formula unit", "methods_and_checks": ["DFT, from structures that the learned potential PET-MAD proposed. Each semilocal functional has its own relaxations, and any other method is a single point on those of r²SCAN+rVV10. A film is a bulk cell, strained from its own composition's stress-free polar phase. This phase takes its lowest orientation on that plane in r²SCAN+rVV10, while the polar one that it's set against isn't turned. The other methods mostly keep that orientation, which needn't be their lowest. The nearest checks against measurements follow, for r²SCAN+rVV10. The tetragonal phase's energy over the monoclinic's at 0 K, against the heats of that change in hot HfO2 and ZrO2: 28% too high on 2 values (mark 30%); the change is 98% off. This missed our marks. Whether the dopants with which one lab found a high remanent polarisation (Y, La, Sr, Ba, Nd, Sm and Er) favour polar over monoclinic HfO2, at 6.25%, more than those with a low one (Al, Ga, In, Mg, Co and Ni): 42 of 42 pairs go the right way. This met our marks. The order within either group wasn't tested. Which way HfO2's phases move with more Y, Sr, Ba, Mg or Ce, against experiment: 5 of 6 go the right way. This met our marks. The wrong one is Mg's."], "members": [{"member": "Hf0.5Zr0.5O2", "note": "Its own record lists a doubt. The cell that is listed as tetragonal is so only on average. It has distorted with the cell's own period, and only 54% of the Hf and Zr that could have eight bonds keep them. An undistorted tetragonal phase would lie higher. In r²SCAN, the tetragonal phase relaxed to a structure nearer to the polar phase.", "r²SCAN+rVV10": 24.8, "PBEsol": 25.0, "LDA": 29.2, "HSE06": 13.0}, {"member": "HfO2", "note": "Its own record lists a doubt. The cell that is listed as tetragonal is so only on average. It has distorted with the cell's own period, and only 43% of the Hf and Zr that could have eight bonds keep them. An undistorted tetragonal phase would lie higher.", "r²SCAN+rVV10": 33.0, "r²SCAN": 25.7, "PBEsol": 28.7, "LDA": 37.3, "HSE06": 13.9}, {"member": "ZrO2", "r²SCAN+rVV10": 7.7, "r²SCAN": 7.1, "PBEsol": 10.7, "LDA": 8.9, "HSE06": 4.1}], "agreement": {"margin": 2.0, "all methods": {"on_each_member's_sign": {"agree": 3, "disagree": 0}, "on_each_pair's_order": {"agree": 2, "disagree": 0, "too_close_to_tell": 1}}, "PBEsol against r²SCAN+rVV10": {"on_each_member's_sign": {"agree": 3, "disagree": 0}, "on_each_pair's_order": {"agree": 3, "disagree": 0}, "mean_difference": -0.367, "mean_absolute_difference_as_percent_of_the_mean_size": 11.5, "mean_absolute_difference_in_changes_between_members_as_percent_of_their_mean_size": 28.9}, "LDA against r²SCAN+rVV10": {"on_each_member's_sign": {"agree": 3, "disagree": 0}, "on_each_pair's_order": {"agree": 3, "disagree": 0}, "mean_difference": 3.3, "mean_absolute_difference_as_percent_of_the_mean_size": 15.1, "mean_absolute_difference_in_changes_between_members_as_percent_of_their_mean_size": 12.6}, "HSE06 against r²SCAN+rVV10": {"on_each_member's_sign": {"agree": 3, "disagree": 0}, "on_each_pair's_order": {"agree": 2, "disagree": 0, "too_close_to_tell": 1}, "mean_difference": -11.5, "mean_absolute_difference_as_percent_of_the_mean_size": 52.7, "mean_absolute_difference_in_changes_between_members_as_percent_of_their_mean_size": 61.3}, "r²SCAN against r²SCAN+rVV10": {"on_each_member's_sign": {"agree": 2, "disagree": 0}, "on_each_pair's_order": {"agree": 1, "disagree": 0}, "mean_difference": -3.95, "mean_absolute_difference_as_percent_of_the_mean_size": 19.4, "mean_absolute_difference_in_changes_between_members_as_percent_of_their_mean_size": 26.5}}}, {"quantity": "the best-oriented polar phase's energy over that of the polar phase in the film's named orientation, in meV per formula unit", "methods_and_checks": ["DFT, from structures that the learned potential PET-MAD proposed. Each semilocal functional has its own relaxations, and any other method is a single point on those of r²SCAN+rVV10. A film is a bulk cell, strained from its own composition's stress-free polar phase. This phase takes its lowest orientation on that plane in r²SCAN+rVV10, while the polar one that it's set against isn't turned. The other methods mostly keep that orientation, which needn't be their lowest. The nearest checks against measurements follow, for r²SCAN+rVV10. The tetragonal phase's energy over the monoclinic's at 0 K, against the heats of that change in hot HfO2 and ZrO2: 28% too high on 2 values (mark 30%); the change is 98% off. This missed our marks. Whether the dopants with which one lab found a high remanent polarisation (Y, La, Sr, Ba, Nd, Sm and Er) favour polar over monoclinic HfO2, at 6.25%, more than those with a low one (Al, Ga, In, Mg, Co and Ni): 42 of 42 pairs go the right way. This met our marks. The order within either group wasn't tested. Which way HfO2's phases move with more Y, Sr, Ba, Mg or Ce, against experiment: 5 of 6 go the right way. This met our marks. The wrong one is Mg's."], "members": [{"member": "Hf0.5Zr0.5O2", "r²SCAN+rVV10": 0.0, "r²SCAN": 0.0, "PBEsol": 0.0, "LDA": 0.0, "HSE06": 0.0}, {"member": "HfO2", "r²SCAN+rVV10": 0.0, "r²SCAN": 0.0, "PBEsol": 0.0, "LDA": 0.0, "HSE06": 0.0}, {"member": "ZrO2", "r²SCAN+rVV10": 0.0, "r²SCAN": 0.0, "PBEsol": 0.0, "LDA": 0.0, "HSE06": 0.0}], "agreement": {"margin": 2.0, "all methods": {"on_each_member's_sign": {"agree": 0, "disagree": 0, "too_close_to_tell": 3}, "on_each_pair's_order": {"agree": 0, "disagree": 0, "too_close_to_tell": 3}}, "r²SCAN against r²SCAN+rVV10": {"on_each_member's_sign": {"agree": 0, "disagree": 0, "too_close_to_tell": 3}, "on_each_pair's_order": {"agree": 0, "disagree": 0, "too_close_to_tell": 3}, "mean_difference": 0.0, "mean_absolute_difference_as_percent_of_the_mean_size": null, "mean_absolute_difference_in_changes_between_members_as_percent_of_their_mean_size": null}, "PBEsol against r²SCAN+rVV10": {"on_each_member's_sign": {"agree": 0, "disagree": 0, "too_close_to_tell": 3}, "on_each_pair's_order": {"agree": 0, "disagree": 0, "too_close_to_tell": 3}, "mean_difference": 0.0, "mean_absolute_difference_as_percent_of_the_mean_size": null, "mean_absolute_difference_in_changes_between_members_as_percent_of_their_mean_size": null}, "LDA against r²SCAN+rVV10": {"on_each_member's_sign": {"agree": 0, "disagree": 0, "too_close_to_tell": 3}, "on_each_pair's_order": {"agree": 0, "disagree": 0, "too_close_to_tell": 3}, "mean_difference": 0.0, "mean_absolute_difference_as_percent_of_the_mean_size": null, "mean_absolute_difference_in_changes_between_members_as_percent_of_their_mean_size": null}, "HSE06 against r²SCAN+rVV10": {"on_each_member's_sign": {"agree": 0, "disagree": 0, "too_close_to_tell": 3}, "on_each_pair's_order": {"agree": 0, "disagree": 0, "too_close_to_tell": 3}, "mean_difference": 0.0, "mean_absolute_difference_as_percent_of_the_mean_size": null, "mean_absolute_difference_in_changes_between_members_as_percent_of_their_mean_size": null}}}, {"quantity": "the polar phase's gap, in eV", "methods_and_checks": ["DFT, from structures that the learned potential PET-MAD proposed. Each semilocal functional has its own relaxations, and any other method is a single point on those of r²SCAN+rVV10. A film is a bulk cell, strained from its own composition's stress-free polar phase. The gap counts a defect's level. The nearest checks against measurements follow. The HSE06 gap, against a film of Hf0.5Zr0.5O2: 6% too high on 1 value (mark 10%). This met our marks."], "members": [{"member": "Hf0.5Zr0.5O2", "r²SCAN+rVV10": 3.34, "r²SCAN": 3.35, "PBEsol": 2.95, "LDA": 2.97, "HSE06": 4.61}, {"member": "HfO2", "r²SCAN+rVV10": 3.31, "r²SCAN": 3.31, "PBEsol": 2.93, "LDA": 2.95, "HSE06": 4.59}, {"member": "ZrO2", "r²SCAN+rVV10": 3.35, "r²SCAN": 3.38, "PBEsol": 2.96, "LDA": 2.97, "HSE06": 4.61}], "agreement": {"margin": 0.03, "all methods": {"on_each_member's_sign": {"agree": 3, "disagree": 0}, "on_each_pair's_order": {"agree": 0, "disagree": 0, "too_close_to_tell": 3}}, "r²SCAN against r²SCAN+rVV10": {"on_each_member's_sign": {"agree": 3, "disagree": 0}, "on_each_pair's_order": {"agree": 1, "disagree": 0, "too_close_to_tell": 2}, "mean_difference": 0.0133, "mean_absolute_difference_as_percent_of_the_mean_size": 0.4, "mean_absolute_difference_in_changes_between_members_as_percent_of_their_mean_size": null}, "PBEsol against r²SCAN+rVV10": {"on_each_member's_sign": {"agree": 3, "disagree": 0}, "on_each_pair's_order": {"agree": 0, "disagree": 0, "too_close_to_tell": 3}, "mean_difference": -0.387, "mean_absolute_difference_as_percent_of_the_mean_size": 11.6, "mean_absolute_difference_in_changes_between_members_as_percent_of_their_mean_size": null}, "LDA against r²SCAN+rVV10": {"on_each_member's_sign": {"agree": 3, "disagree": 0}, "on_each_pair's_order": {"agree": 0, "disagree": 0, "too_close_to_tell": 3}, "mean_difference": -0.37, "mean_absolute_difference_as_percent_of_the_mean_size": 11.1, "mean_absolute_difference_in_changes_between_members_as_percent_of_their_mean_size": null}, "HSE06 against r²SCAN+rVV10": {"on_each_member's_sign": {"agree": 3, "disagree": 0}, "on_each_pair's_order": {"agree": 0, "disagree": 0, "too_close_to_tell": 3}, "mean_difference": 1.27, "mean_absolute_difference_as_percent_of_the_mean_size": 38.1, "mean_absolute_difference_in_changes_between_members_as_percent_of_their_mean_size": null}}}, {"quantity": "the barrier to uniform reversal by the tetragonal structure, in meV per formula unit", "methods_and_checks": ["DFT, from structures that the learned potential PET-MAD proposed. Each semilocal functional has its own relaxations, and any other method is a single point on those of r²SCAN+rVV10. A film is a bulk cell, strained from its own composition's stress-free polar phase. A barrier is its top over the starting state, so it leaves out the larger climb from any lower structure on the way. Barriers have no measured values. The nearest checks against measurements follow, for r²SCAN+rVV10. The steepest slope of a uniform reversal's energy against its polarisation, on the route where it's least, against the coercive fields along c of (111) HfO2 films with Ce, Y or Zr: 7.7 times as large on 5 values (mark 50%). This missed our marks. Films switch by nuclei and moving walls."], "members": [{"member": "Hf0.5Zr0.5O2", "note": "Its own record lists a doubt. In r²SCAN the band by the tetragonal structure settled on another way than in r²SCAN+rVV10, so its top (47.2 meV per formula unit) isn't counted as this route's barrier.", "r²SCAN+rVV10": 51.4, "PBEsol": 50.7, "LDA": 57.4, "HSE06": 42.3}, {"member": "HfO2", "r²SCAN+rVV10": 65.6, "r²SCAN": 54.8, "PBEsol": 62.3, "LDA": 72.2, "HSE06": 50.4}, {"member": "ZrO2", "r²SCAN+rVV10": 36.5, "r²SCAN": 32.7, "PBEsol": 37.4, "LDA": 40.5, "HSE06": 32.7}], "agreement": {"margin": 2.0, "all methods": {"on_each_member's_sign": {"agree": 3, "disagree": 0}, "on_each_pair's_order": {"agree": 3, "disagree": 0}}, "PBEsol against r²SCAN+rVV10": {"on_each_member's_sign": {"agree": 3, "disagree": 0}, "on_each_pair's_order": {"agree": 3, "disagree": 0}, "mean_difference": -1.03, "mean_absolute_difference_as_percent_of_the_mean_size": 3.2, "mean_absolute_difference_in_changes_between_members_as_percent_of_their_mean_size": 14.4}, "LDA against r²SCAN+rVV10": {"on_each_member's_sign": {"agree": 3, "disagree": 0}, "on_each_pair's_order": {"agree": 3, "disagree": 0}, "mean_difference": 5.53, "mean_absolute_difference_as_percent_of_the_mean_size": 10.8, "mean_absolute_difference_in_changes_between_members_as_percent_of_their_mean_size": 8.9}, "HSE06 against r²SCAN+rVV10": {"on_each_member's_sign": {"agree": 3, "disagree": 0}, "on_each_pair's_order": {"agree": 3, "disagree": 0}, "mean_difference": -9.37, "mean_absolute_difference_as_percent_of_the_mean_size": 18.3, "mean_absolute_difference_in_changes_between_members_as_percent_of_their_mean_size": 39.2}, "r²SCAN against r²SCAN+rVV10": {"on_each_member's_sign": {"agree": 2, "disagree": 0}, "on_each_pair's_order": {"agree": 1, "disagree": 0}, "mean_difference": -7.3, "mean_absolute_difference_as_percent_of_the_mean_size": 14.3, "mean_absolute_difference_in_changes_between_members_as_percent_of_their_mean_size": 24.1}}}, {"quantity": "the barrier to uniform reversal across the cation planes, in meV per formula unit", "methods_and_checks": ["DFT, from structures that the learned potential PET-MAD proposed. Each semilocal functional has its own relaxations, and any other method is a single point on those of r²SCAN+rVV10. A film is a bulk cell, strained from its own composition's stress-free polar phase. A barrier is its top over the starting state, so it leaves out the larger climb from any lower structure on the way. Barriers have no measured values. The nearest checks against measurements follow, for r²SCAN+rVV10. The steepest slope of a uniform reversal's energy against its polarisation, on the route where it's least, against the coercive fields along c of (111) HfO2 films with Ce, Y or Zr: 7.7 times as large on 5 values (mark 50%). This missed our marks. Films switch by nuclei and moving walls."], "members": [{"member": "Hf0.5Zr0.5O2", "r²SCAN+rVV10": 121.3, "r²SCAN": 135.7, "PBEsol": 121.8, "LDA": 118.5, "HSE06": 148.2}, {"member": "HfO2", "r²SCAN+rVV10": 137.2, "r²SCAN": 150.6, "PBEsol": 136.7, "LDA": 134.3, "HSE06": 160.4}, {"member": "ZrO2", "r²SCAN+rVV10": 105.7, "r²SCAN": 121.8, "PBEsol": 107.1, "LDA": 102.9, "HSE06": 137.7}], "agreement": {"margin": 2.0, "all methods": {"on_each_member's_sign": {"agree": 3, "disagree": 0}, "on_each_pair's_order": {"agree": 3, "disagree": 0}}, "r²SCAN against r²SCAN+rVV10": {"on_each_member's_sign": {"agree": 3, "disagree": 0}, "on_each_pair's_order": {"agree": 3, "disagree": 0}, "mean_difference": 14.6, "mean_absolute_difference_as_percent_of_the_mean_size": 12.1, "mean_absolute_difference_in_changes_between_members_as_percent_of_their_mean_size": 8.6}, "PBEsol against r²SCAN+rVV10": {"on_each_member's_sign": {"agree": 3, "disagree": 0}, "on_each_pair's_order": {"agree": 3, "disagree": 0}, "mean_difference": 0.467, "mean_absolute_difference_as_percent_of_the_mean_size": 0.7, "mean_absolute_difference_in_changes_between_members_as_percent_of_their_mean_size": 6.0}, "LDA against r²SCAN+rVV10": {"on_each_member's_sign": {"agree": 3, "disagree": 0}, "on_each_pair's_order": {"agree": 3, "disagree": 0}, "mean_difference": -2.83, "mean_absolute_difference_as_percent_of_the_mean_size": 2.3, "mean_absolute_difference_in_changes_between_members_as_percent_of_their_mean_size": 0.3}, "HSE06 against r²SCAN+rVV10": {"on_each_member's_sign": {"agree": 3, "disagree": 0}, "on_each_pair's_order": {"agree": 3, "disagree": 0}, "mean_difference": 27.4, "mean_absolute_difference_as_percent_of_the_mean_size": 22.5, "mean_absolute_difference_in_changes_between_members_as_percent_of_their_mean_size": 27.9}}}, {"quantity": "the barrier on the lowest free path found, in meV per formula unit", "methods_and_checks": ["DFT, from structures that the learned potential PET-MAD proposed. Each semilocal functional has its own relaxations, and any other method is a single point on those of r²SCAN+rVV10. A film is a bulk cell, strained from its own composition's stress-free polar phase. A barrier is its top over the starting state, so it leaves out the larger climb from any lower structure on the way. On a free path the rows of atoms needn't reverse in step, so its barrier depends on the cell's size. The main method is r²SCAN+rVV10. The other methods have only the saddle that is highest in the main one. Barriers have no measured values. The nearest checks against measurements follow, for r²SCAN+rVV10. The steepest slope of a uniform reversal's energy against its polarisation, on the route where it's least, against the coercive fields along c of (111) HfO2 films with Ce, Y or Zr: 7.7 times as large on 5 values (mark 50%). This missed our marks. Films switch by nuclei and moving walls."], "members": [{"member": "Hf0.5Zr0.5O2", "note": "Its own record lists a doubt. On the free path HSE06 has only a point at the r²SCAN+rVV10 top, and is much lower there. Its own top may lie elsewhere on that path and be higher. ", "r²SCAN": 24.7, "PBEsol": 32.6, "LDA": 39.4, "HSE06": 19.6}, {"member": "HfO2", "note": "Its own record lists a doubt. On the free path HSE06 has only a point at the r²SCAN+rVV10 top, and is much lower there. Its own top may lie elsewhere on that path and be higher. The free path's top lies at 0.86 eV a cell in PET-MAD and 1.55 in r²SCAN+rVV10, where an atom has moved 0.26 Å from the path. So the search is a poor guide here, and it wasn't tested that this saddle still joins the two states.", "r²SCAN+rVV10": 48.1, "r²SCAN": 26.0, "PBEsol": 46.0, "LDA": 49.7, "HSE06": 11.6}, {"member": "ZrO2", "note": "Its own record lists a doubt. On the free path HSE06 has only a point at the r²SCAN+rVV10 top, and is much lower there. Its own top may lie elsewhere on that path and be higher.", "r²SCAN+rVV10": 17.7, "r²SCAN": 12.6, "PBEsol": 20.4, "LDA": 26.4, "HSE06": 7.7}]}, {"quantity": "the polarisation that reverses by the tetragonal structure, in μC/cm²", "methods_and_checks": ["DFT, from structures that the learned potential PET-MAD proposed. Each semilocal functional has its own relaxations, and any other method is a single point on those of r²SCAN+rVV10. A film is a bulk cell, strained from its own composition's stress-free polar phase. The nearest checks against measurements follow, for r²SCAN+rVV10. The polarisation by the tetragonal route, against spontaneous ones inferred from Y-doped HfO2 films: 12% off on 3 values (mark 20%). This met our marks. That polarisation, against √3 times the remanent one of (111) HfO2 films with Ce, Y or Zr: 2.1 times as large on 5 values (mark 20%); the changes are 46% off; 2 of 2 go the right way. This missed our marks. A remanent value counts only the part of a film that is polar and switches."], "members": [{"member": "Hf0.5Zr0.5O2", "r²SCAN+rVV10": 53.4, "r²SCAN": 49.1, "PBEsol": 54.4, "LDA": 58.2}, {"member": "HfO2", "r²SCAN+rVV10": 54.5, "r²SCAN": 50.9, "PBEsol": 55.1, "LDA": 58.6}, {"member": "ZrO2", "r²SCAN+rVV10": 51.8, "r²SCAN": 46.4, "PBEsol": 53.5, "LDA": 57.6}], "agreement": {"margin": 0.3, "all methods": {"on_each_member's_sign": {"agree": 3, "disagree": 0}, "on_each_pair's_order": {"agree": 3, "disagree": 0}}, "r²SCAN against r²SCAN+rVV10": {"on_each_member's_sign": {"agree": 3, "disagree": 0}, "on_each_pair's_order": {"agree": 3, "disagree": 0}, "mean_difference": -4.43, "mean_absolute_difference_as_percent_of_the_mean_size": 8.3, "mean_absolute_difference_in_changes_between_members_as_percent_of_their_mean_size": 66.7}, "PBEsol against r²SCAN+rVV10": {"on_each_member's_sign": {"agree": 3, "disagree": 0}, "on_each_pair's_order": {"agree": 3, "disagree": 0}, "mean_difference": 1.1, "mean_absolute_difference_as_percent_of_the_mean_size": 2.1, "mean_absolute_difference_in_changes_between_members_as_percent_of_their_mean_size": 40.7}, "LDA against r²SCAN+rVV10": {"on_each_member's_sign": {"agree": 3, "disagree": 0}, "on_each_pair's_order": {"agree": 3, "disagree": 0}, "mean_difference": 4.9, "mean_absolute_difference_as_percent_of_the_mean_size": 9.2, "mean_absolute_difference_in_changes_between_members_as_percent_of_their_mean_size": 63.0}}}, {"quantity": "the polarisation that reverses across the cation planes, in μC/cm²", "methods_and_checks": ["DFT, from structures that the learned potential PET-MAD proposed. Each semilocal functional has its own relaxations, and any other method is a single point on those of r²SCAN+rVV10. A film is a bulk cell, strained from its own composition's stress-free polar phase. The nearest checks against measurements follow, for r²SCAN+rVV10. The polarisation by the tetragonal route, against spontaneous ones inferred from Y-doped HfO2 films: 12% off on 3 values (mark 20%). This met our marks. That polarisation, against √3 times the remanent one of (111) HfO2 films with Ce, Y or Zr: 2.1 times as large on 5 values (mark 20%); the changes are 46% off; 2 of 2 go the right way. This missed our marks. A remanent value counts only the part of a film that is polar and switches."], "members": [{"member": "Hf0.5Zr0.5O2", "r²SCAN+rVV10": 69.8, "r²SCAN": 73.8, "PBEsol": 69.2, "LDA": 67.3}, {"member": "HfO2", "r²SCAN+rVV10": 69.7, "r²SCAN": 72.7, "PBEsol": 69.1, "LDA": 67.6}, {"member": "ZrO2", "r²SCAN+rVV10": 70.9, "r²SCAN": 76.7, "PBEsol": 69.6, "LDA": 67.2}], "agreement": {"margin": 0.3, "all methods": {"on_each_member's_sign": {"agree": 3, "disagree": 0}, "on_each_pair's_order": {"agree": 0, "disagree": 1, "too_close_to_tell": 2}}, "r²SCAN against r²SCAN+rVV10": {"on_each_member's_sign": {"agree": 3, "disagree": 0}, "on_each_pair's_order": {"agree": 2, "disagree": 0, "too_close_to_tell": 1}, "mean_difference": 4.27, "mean_absolute_difference_as_percent_of_the_mean_size": 6.1, "mean_absolute_difference_in_changes_between_members_as_percent_of_their_mean_size": 233.3}, "PBEsol against r²SCAN+rVV10": {"on_each_member's_sign": {"agree": 3, "disagree": 0}, "on_each_pair's_order": {"agree": 2, "disagree": 0, "too_close_to_tell": 1}, "mean_difference": -0.833, "mean_absolute_difference_as_percent_of_the_mean_size": 1.2, "mean_absolute_difference_in_changes_between_members_as_percent_of_their_mean_size": 58.3}, "LDA against r²SCAN+rVV10": {"on_each_member's_sign": {"agree": 3, "disagree": 0}, "on_each_pair's_order": {"agree": 0, "disagree": 1, "too_close_to_tell": 2}, "mean_difference": -2.77, "mean_absolute_difference_as_percent_of_the_mean_size": 3.9, "mean_absolute_difference_in_changes_between_members_as_percent_of_their_mean_size": 133.3}}}]}